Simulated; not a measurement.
{"formula": "V3CP", "space_group": "Cmcm", "property": "plasma frequency and Fermi velocity", "method": {"name": "r²SCAN", "program": "The DFT code and BoltzTraP2 26.3.1", "known_error": "In our tests on 28 metals, its plasma frequencies missed the measured ones by 13% in the median and were mostly too high, most of all in the magnets Fe and FeSn, at 1.7 and 2.6 times the measured."}, "notes": ["BoltzTraP2 interpolated the bands from 306 irreducible k-points. The sums over the Fermi surface are at 300 K, without spin–orbit coupling. The plasma frequency is Drude's, unscreened. All electrons are taken to have one mean free path λ, which isn't calculated. Correlations that make electrons heavier are left out."], "structure": {"cell": {"a": 3.108, "b": 9.622, "c": 7.48}, "sites": [["V", "4c", 0, 0.0639, 0.25], ["V", "8f", 0, 0.3648, 0.0551], ["C", "4a", 0, 0, 0], ["P", "4c", 0, 0.746, 0.25]], "relaxed_in": "r²SCAN", "starting_structure": "a calculated one from the Materials Project"}, "values": {"plasma_frequency_eV": 3.65, "rms_fermi_velocity_1e5_m_per_s": 2.82, "resistivity_times_mean_free_path_1e-16_ohm_m2": 11.8, "lowest_plasma_frequency_eV": 2.79, "highest_plasma_frequency_eV": 4.47, "resistivity_times_mean_free_path_along_best_axis_1e-16_ohm_m2": 8.96, "resistivity_times_mean_free_path_along_worst_axis_1e-16_ohm_m2": 20.7}, "ground_state": {"method": "r²SCAN", "program": "dft", "energy_above_hull_meV_per_atom": 11, "magnetic_order": "none"}, "notes_on_the_results": {"notes": ["The plasma frequency is 4.47 eV along c, 3.48 along a and 2.79 along b, with a root mean square of 3.65.", "The resistivity times λ is 8.96 × 10⁻¹⁶ Ω m² along c, 10.7 along a and 20.7 along b, with a harmonic mean of 11.8."]}, "run_times": {"this_property": ["r²SCAN single point with band energies, 3 runs (10 atoms, 432 k-points): from 4 s (bands at 144 k-points) to 14 s (bands at 320 k-points) on 16 vCPUs, summing to 25 s.", "BoltzTraP2, band interpolation and Boltzmann transport, 2 runs (10 atoms, 8 bands): 5 s (144 irreducible k-points) and 5 s (306 irreducible k-points) on 4 vCPUs (AMD EPYC).", "Together these used 7.3 vCPU-minutes."]}}